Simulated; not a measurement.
{"formula": "HgS", "space_group": "P3_221", "property": "core-level binding energy in X-ray photoemission", "of": {"line": "S 2p3/2"}, "method": {"name": "HSE06 without the valence electrons' spin–orbit coupling, with a core electron taken out of one atom in a supercell of 54 atoms, and the valence electrons relaxed (ΔSCF)", "program": "dft", "known_error": "In our tests without moments, this calculation in HSE06 missed 25 measured lines of B to Ti by 0.45 eV on average, mostly on the low side."}, "notes": ["The hole leaves the supercell charged. The DFT code adds 0.25 eV for its periodic images, with the electrons' permittivity of 7.1 to 8.8 that it gives in r²SCAN.", "Counted from the valence band's top, an energy tells as much of that top as of the atom's charge, and a spectrum that is counted from the Fermi level would lie higher.", "The energies are the calculation's own, with no measured line to set their scale. In the supercell, the DFT code's search for a lower state of the electrons was off. Satellites, vibrations and surfaces are left out.", "The remaining notes are on the crystal's structure and ground state.", "The gap in r²SCAN+rVV10 is typically 20 to 30% too narrow, by our tests."], "values": {"binding_energy_from_the_valence_band_top_eV": 160.25, "counted_from": "the valence band's top"}, "structure": {"cell": {"a": 4.161, "c": 9.534}, "sites": [["Hg", "3a", 0.2768, 0, "2/3"], ["S", "3b", 0.5076, 0, "1/6"]], "relaxed_in": "r²SCAN+rVV10", "starting_structure": "a measured one from the Crystallography Open Database"}, "ground_state": {"method": "r²SCAN+rVV10", "program": "dft", "energy_above_hull_meV_per_atom": 0, "magnetic_order": "none"}, "notes_on_the_results": {"notes": ["The same calculation in plain r²SCAN gives 162.68 eV. Part of that difference is the core's own, and alike in all of the element's crystals."]}, "run_times": {"this_property": ["HSE06 single point (6 atoms, 81 k-points): 18 s on 16 vCPUs (AMD EPYC).", "r²SCAN DFPT permittivity and Born charges with their ground state (6 atoms, 144 k-points, 144-point k-mesh for the density and further k-points of its own for the field's response): 24 s on 4 vCPUs (AMD EPYC).", "pydefect, image-charge correction: 2 s on 4 vCPUs (AMD EPYC).", "HSE06 ΔSCF core-level binding energy from a ground state and a spin-polarised core-hole run (54 atoms, 9 k-points): 34 min on 32 vCPUs (Intel Xeon).", "r²SCAN+rVV10 single point (6 atoms, 81 k-points): 5 s on 4 vCPUs (AMD EPYC).", "r²SCAN single point (6 atoms, 81 k-points): 6 s on 4 vCPUs (AMD EPYC).", "r²SCAN ΔSCF core-level binding energy from a ground state and a spin-polarised core-hole run (54 atoms, 9 k-points): 84 s on 16 vCPUs (AMD EPYC).", "Together these used 19 vCPU-hours."]}}